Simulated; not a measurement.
{"formula": "NbS2", "space_group": "Cmcm", "property": "one free layer's structure and bands, and the energy to peel it off the crystal", "method": {"name": "r²SCAN+rVV10, with HSE06 for the gap that is marked so", "program": "dft", "known_error": "Layers with moments or a Hubbard U are all but untested against measurement, and in our tests of r²SCAN+rVV10 on others its exfoliation energies lay within the wide scatter of measurements for three crystals and 35% under the one measurement for a fourth, the gaps of 11 monolayers were on average a fifth narrower than tunnelling spectra give on a substrate (which itself narrows them), and the ionisation energies of three dichalcogenides were within 0.15 eV of the usual values on a substrate, so that with the narrow gaps their affinities came out 0.4 to 0.6 eV too large, while wide-gap BN's ionisation energy was 1.5 eV too small. Those tests were all without HSE06."}, "notes": ["The gap is called direct or indirect in the zone of the layer's magnetic cell.", "X lies along the layer's a, and Y along its b.", "The layer's values leave out spin–orbit coupling.", "The free layer keeps the order of spins that it has within the crystal, and no other was tried.", "The shortest contact between the crystal's layers is S–S.", "The layer was relaxed with about 14 Å of vacuum between its images, keeping its symmetry, and wasn't tested for distortions or unstable vibrations. Its cell is converged to about 0.3% by its stress, with any steps made between relaxations in fixed cells.", "The space group and the ground state are the bulk crystal's, as are the sizes of the errors in the later notes, though their warnings about the method hold for the layer too.", "The remaining notes are on the crystal's structure and ground state.", "A crystal with this formula and space group has been made, but this one began from another, predicted structure, and needn't have the same arrangement of atoms.", "The crystal's structure is within 0.1 Å of space group P6_3/mmc.", "r²SCAN+rVV10 can choose the wrong magnetic order, or give one to a crystal that really has none."], "caution": "Some of these results are doubtful; see the notes after them.", "structure": {"free_layer": {"layer_group_in_its_standard_setting": "p-6m2", "cell": {"a": 3.337, "b": 11.586, "gamma": 90.0}, "columns": ["element", "x", "y", "height_Å", "moment_within_its_sphere_μB"], "atoms": [["Nb", 0.0, 0.1667, 0.0, 0.45], ["Nb", 0.0, 0.6667, 0.0, -0.45], ["Nb", 0.5, 0.4167, 0.0, 0.12], ["Nb", 0.5, 0.9167, 0.0, -0.12], ["S", 0.0, 0.0009, -1.56, 0.0], ["S", 0.0, 0.5009, -1.56, 0.0], ["S", 0.5, 0.2509, -1.56, 0.0], ["S", 0.5, 0.7509, -1.56, 0.0], ["S", 0.0, 0.0009, 1.56, 0.0], ["S", 0.0, 0.5009, 1.56, 0.0], ["S", 0.5, 0.2509, 1.56, 0.0], ["S", 0.5, 0.7509, 1.56, 0.0]], "relaxed_in": "r²SCAN+rVV10"}, "bulk_crystal": {"cell": {"a": 3.337, "b": 5.793, "c": 12.149}, "sites": [["Nb", "4c", 0, 0.0026, 0.25], ["S", "8f", 0, 0.3341, 0.1217]], "relaxed_in": "r²SCAN+rVV10", "starting_structure": "a calculated one from the Alexandria database"}}, "values": {"exfoliation_energy_meV_per_Å2": 22.8, "exfoliation_energy_meV_per_atom": 73, "layer_band_gap_eV": 0.28, "layer_gap_is_direct": false, "layer_least_direct_gap_eV": 0.38, "layer_valence_top_at": "Γ", "layer_conduction_bottom_at": "a point 0.8 of the way from Γ to X", "layer_band_gap_hse06_eV": 0.69, "layer_ionisation_energy_eV": 6.33, "layer_electron_affinity_eV": 6.05, "layer_magnetic_order": "antiferromagnetic", "layer_thickness_between_outermost_nuclei_Å": 3.12, "layer_strain_when_freed_percent": 0.0, "layer_spacing_in_the_crystal_Å": 6.07, "shortest_contact_between_layers_Å": 3.52}, "ground_state": {"method": "r²SCAN+rVV10", "program": "dft", "energy_above_hull_meV_per_atom": 0, "magnetic_order": "antiferromagnetic", "kind_of_order_is_decided_in_this_method": false}, "notes_on_the_results": {"notes": ["Where the edges lie is less sure than the gap, since other valleys may come close.", "In HSE06, by the DFT code, at the same positions and without spin–orbit coupling, the layer's gap is 0.69 eV. The crystal's gap in HSE06 is 0.49 eV.", "The cell given is the layer's magnetic one, with 4 times the area of its chemical cell.", "The remaining notes are on the crystal's structure and ground state.", "The crystal's relaxation began in space group P6_3/mmc with 6 atoms in the primitive cell, and didn't keep that symmetry.", "The magnetic order is undecided, since the lowest states are too close to rank with confidence. DFT often gives a metal weak moments that the real one lacks, so this one's may not be real.", "Calculated moments can open a gap as narrow as this crystal's in one that is really a metal, as r²SCAN's do in TaSe₂, though a real gap may also be wider."]}, "run_times": {"this_property": ["r²SCAN+rVV10 single point, 7 runs (spin-polarised): from 13 s (12 atoms, 85 k-points, cell with vacuum) to 87 s (24 atoms, 510 k-points) on 16 vCPUs (AMD EPYC), summing to 6.5 min.", "r²SCAN+rVV10 single point (12 atoms, 27 k-points, spin-polarised, cell with vacuum): 23 s on 4 vCPUs (AMD EPYC).", "r²SCAN+rVV10 relaxation in a fixed cell, 3 runs (12 atoms, 85 k-points, spin-polarised, cell with vacuum): from 19 s (4 steps) to 29 s (5 steps) on 16 vCPUs (AMD EPYC), summing to 75 s.", "r²SCAN+rVV10 single point with band energies, 2 runs (12 atoms, 27 k-points, spin-polarised, cell with vacuum): 16 s (bands at 24 k-points) and 25 s (bands at 63 k-points) on 16 vCPUs (AMD EPYC).", "HSE06 single point with band energies, 2 runs (12 atoms, 10 k-points, spin-polarised, cell with vacuum): 43 s (bands at 6 k-points) and 46 s (bands at 4 k-points) on 32 vCPUs (AMD EPYC).", "HSE06 single point with band energies, 3 runs (24 atoms, 24 k-points, spin-polarised): from 79 s to 86 s (both of those: bands at 6 k-points) on 16 vCPUs (AMD EPYC), summing to 4.1 min.", "PBEsol+U single point, 2 runs (6 k-points, spin-polarised): 9 s (24 atoms) and 11 s (12 atoms, cell with vacuum) on 4 vCPUs (AMD EPYC).", "HSE06 single point (12 atoms, 10 k-points, spin-polarised, cell with vacuum): 15 s on 32 vCPUs (AMD EPYC).", "HSE06 single point (24 atoms, 24 k-points, spin-polarised): 30 s on 16 vCPUs (AMD EPYC).", "Together these used 4.5 vCPU-hours."]}}